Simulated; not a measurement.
{"formula": "Cs2NaPCl6", "space_group": "Fm-3m", "property": "electric field gradients and quadrupole couplings", "method": {"name": "r²SCAN+rVV10", "program": "dft", "known_error": "In our tests on 74 crystals, 83 quadrupole couplings of various elements lay typically 10% from the measured ones, and within 25% four times in five, though small ones can be far off."}, "notes": ["The gradients are for atoms at rest. Vzz is the tensor's principal value of largest size. A coupling is the size of eQVzz/h, for the isotope's tabulated quadrupole moment Q (Stone, IAEA, INDC(NDS)-0833, 2021).", "The remaining notes are on the crystal's structure and ground state.", "The gap of a halide in r²SCAN+rVV10 is typically 25 to 35% too narrow, by our tests."], "structure": {"cell": {"a": 10.309}, "sites": [["Cs", "8c", 0.25, 0.25, 0.25], ["Na", "4a", 0, 0, 0], ["P", "4b", 0.5, 0.5, 0.5], ["Cl", "24e", 0.2651, 0, 0]], "relaxed_in": "r²SCAN+rVV10", "starting_structure": "a calculated one from the Alexandria database"}, "values": {"sites": {"Cs": {"Vzz_1e21_V_per_m2": 0.0}, "Na": {"Vzz_1e21_V_per_m2": 0.0}, "P": {"Vzz_1e21_V_per_m2": 0.0}, "Cl": {"Vzz_1e21_V_per_m2": 15.2, "asymmetry": 0.0, "Vzz_axis": "along ⟨100⟩ (towards a neighbouring P)", "isotope": "35Cl", "quadrupole_coupling_size_MHz": 30.1, "highest_NQR_line_MHz": 15.0}}}, "ground_state": {"method": "r²SCAN+rVV10", "program": "dft", "energy_above_hull_meV_per_atom": 33, "magnetic_order": "none"}, "notes_on_the_results": {"notes": ["Among the atoms of Cl, Vzz lies along 3 different directions.", "By Löwdin's projections, Cl's p orbital along the axis of Vzz holds 1.64 electrons, and the two across it 1.89 each on average. These counts move charge from anions to cations, so they compare only between sites with like neighbours, and to about 0.03 electron. In our tests such counts followed large changes of a gradient, but not always those of about 10%."]}, "run_times": {"this_property": ["r²SCAN+rVV10 single point with electric field gradients (10 atoms, 5×5×5 k-mesh): 12 s on 4 vCPUs (Intel Xeon).", "r²SCAN+rVV10 single point (10 atoms, 5×5×5 k-mesh): 14 s on 4 vCPUs (Intel Xeon).", "Together these used 1.7 vCPU-minutes."]}}